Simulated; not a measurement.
{"material": "amorphous Ta₀.₇Sm₀.₃O₂.₂ on 4H-SiC", "family": "amorphous insulators on GaN and silicon carbide", "design": {"channel": "4H-SiC", "host": "Ta", "guest": "Sm", "share": 0.3, "nitrogen": 0}, "what": "one cell of amorphous Ta₀.₇Sm₀.₃O₂.₂", "formula": "Sm9Ta21O66", "method": "Quenched from the melt with the learned potential PET-MAD, which also gave the vibrations, and relaxed with its cell in r²SCAN (our DFT code). The gap with vibrations is from one snapshot, so its difference from the gap at rest is noisy. A gap is at Γ. It passes over one filled level for every 20 anions, and up to as many empty ones that are spread over fewer than ten atoms. The optical permittivity is from r²SCAN in VASP.", "check_against_measurements": {"summary": "Barriers for holes were compared with 18 photoemission values from three groups, mostly of simple oxides on GaN. A change of insulator within one group's values was 0.63 eV off, against 1.03 eV for predicting no change, but among the metal oxides alone it was hardly better than predicting no change. Barriers for electrons failed the same check (1.6 eV off, no better than no change), and oxynitrides, the interface's own dipole and the other properties are unchecked.", "properties": {"barrier for holes": {"bar": "missed, with an error in a change of 0.63 eV, where 0.5 was allowed and predicting no change gives 1.03", "least_change_taken_as_resolved": "0.65 eV"}}, "failed": {"barrier for electrons": "an error in a change of 1.63 eV, against a bar of 0.50 and 1.60 for predicting no change"}}, "known_limit": "Against 12 measured cases on GaN and SiC, ten of this method's conduction edges were within about 0.8 eV, as often high as low. MgO's was about 3 eV too low, and that of an oxide of Al and Ti 1.5 eV too high. So a change in the barrier for electrons between insulators was no better than predicting none. Where our DFT code holds a lanthanide's 4f shell in the core, it uses pslibrary's PAW files with an added f projector. That projector was set by agreement with VASP, so a repeat in VASP isn't wholly independent.", "caveats": ["The learned potential treated Sm as Y. DFT has Sm with its 4f shell in the core, so the edges leave out any 4f levels.", "By our own rule, a cell is partly crystallised if its cations' strongest Bragg peak is over half a perfect crystal's. Glassy ones have 0.15 to 0.4 of it, and some lie between.", "The hybrid's gaps of these glasses can miss those of real films by about 2 eV either way. Silica's is 9.9 eV against a measured 8.9 (Afanas'ev and Stesmans, 2000), and MgO's barriers on GaN are 2.3 eV for holes and 0.1 for electrons, against a measured 1.2 and 2.8 (Supardan and colleagues, 2019)."], "quench_ps": 13.8, "partly_crystallised": false, "density_g_cm3": 7.151, "optical_permittivity_zz": 3.879, "gap_ev": {"r2scan": 4.22, "hse06": 5.288, "dielectric_dependent_pbe0": 6.128, "dielectric_dependent_pbe0_with_vibrations": 5.656}, "cations": {"Sm": {"anions_around": 6.778, "median_bond_angstrom": 2.384}, "Ta": {"anions_around": 5.571, "median_bond_angstrom": 1.947}}, "largest_force_left_ev_angstrom": 0.051, "structure_from_learned_potential": {"lattice_angstrom": [[11.262, 0.0, 0.0], [0.0, 11.262, 0.0], [0.0, 0.0, 11.262]], "sites_fractional": [["Ta", 0.65, 0.3188, 0.1907], ["Sm", 0.2748, 0.1558, 0.7472], ["O", 0.0638, 0.0758, 0.08], ["Sm", 0.5137, 0.9587, 0.84], ["O", 0.6394, 0.0564, 0.9793], ["O", 0.702, 0.8733, 0.8004], ["O", 0.7326, 0.3557, 0.5919], ["Ta", 0.3238, 0.4348, 0.6053], ["O", 0.2371, 0.5595, 0.9363], ["O", 0.9582, 0.9387, 0.9189], ["O", 0.3131, 0.5188, 0.2746], ["O", 0.2006, 0.4169, 0.7201], ["Ta", 0.4186, 0.9668, 0.501], ["O", 0.7147, 0.8786, 0.5779], ["O", 0.8068, 0.605, 0.2615], ["O", 0.241, 0.3172, 0.4205], ["O", 0.7759, 0.3994, 0.8583], ["O", 0.5527, 0.0654, 0.4589], ["O", 0.3225, 0.0883, 0.4362], ["O", 0.5124, 0.8339, 0.4366], ["Sm", 0.9309, 0.2588, 0.5642], ["O", 0.4323, 0.7775, 0.8198], ["Ta", 0.0453, 0.8628, 0.7918], ["O", 0.9157, 0.8221, 0.1795], ["Ta", 0.7766, 0.0072, 0.6856], ["O", 0.8994, 0.8658, 0.6993], ["Ta", 0.154, 0.1543, 0.4126], ["O", 0.4315, 0.0805, 0.1534], ["O", 0.8926, 0.1971, 0.992], ["O", 0.0747, 0.4017, 0.2424], ["Sm", 0.3964, 0.2272, 0.0277], ["Ta", 0.1738, 0.6967, 0.0405], ["Ta", 0.1826, 0.7288, 0.5119], ["Ta", 0.9092, 0.4805, 0.8156], ["O", 0.3428, 0.3197, 0.8643], ["O", 0.8972, 0.6508, 0.7879], ["O", 0.1247, 0.2218, 0.8746], ["Ta", 0.7614, 0.7343, 0.7206], ["O", 0.8861, 0.1163, 0.7736], ["O", 0.1386, 0.8474, 0.1182], ["O", 0.6046, 0.587, 0.4215], ["Ta", 0.0326, 0.9534, 0.1964], ["Ta", 0.4989, 0.7101, 0.0829], ["Ta", 0.577, 0.0174, 0.1256], ["O", 0.8079, 0.3399, 0.1762], ["O", 0.7576, 0.8013, 0.3793], ["O", 0.4923, 0.5925, 0.9612], ["Ta", 0.7688, 0.7558, 0.2093], ["O", 0.1278, 0.0058, 0.7864], ["O", 0.958, 0.4093, 0.6811], ["O", 0.3754, 0.2739, 0.6143], ["O", 0.6762, 0.6335, 0.8259], ["O", 0.5057, 0.8749, 0.0416], ["Ta", 0.6378, 0.7426, 0.4875], ["Ta", 0.5069, 0.6371, 0.7982], ["O", 0.2456, 0.5776, 0.5335], ["O", 0.4298, 0.3246, 0.2514], ["O", 0.3301, 0.7133, 0.092], ["O", 0.6489, 0.0948, 0.7433], ["O", 0.6754, 0.7143, 0.0791], ["O", 0.406, 0.9929, 0.6609], ["Sm", 0.9876, 0.5646, 0.2979], ["O", 0.0276, 0.4386, 0.9222], ["Ta", 0.7381, 0.4674, 0.4798], ["Ta", 0.4802, 0.5065, 0.3074], ["O", 0.1894, 0.1981, 0.2406], ["O", 0.4263, 0.5195, 0.7073], ["O", 0.0666, 0.7086, 0.4011], ["O", 0.7711, 0.626, 0.5698], ["O", 0.1125, 0.7513, 0.8923], ["O", 0.4363, 0.4439, 0.4676], ["O", 0.8932, 0.0492, 0.2446], ["O", 0.3859, 0.0902, 0.8901], ["O", 0.9976, 0.2142, 0.3861], ["O", 0.2903, 0.847, 0.4728], ["Ta", 0.2362, 0.3642, 0.2448], ["Sm", 0.4591, 0.2447, 0.4331], ["Sm", 0.7243, 0.2171, 0.8923], ["O", 0.1198, 0.1667, 0.5772], ["O", 0.4952, 0.6696, 0.2453], ["O", 0.5811, 0.7135, 0.6486], ["O", 0.0716, 0.6119, 0.1299], ["O", 0.1096, 0.9956, 0.3381], ["O", 0.8893, 0.4344, 0.4301], ["O", 0.6347, 0.3643, 0.3695], ["Ta", 0.0072, 0.1048, 0.9129], ["Sm", 0.9701, 0.2318, 0.1865], ["O", 0.118, 0.7826, 0.6517], ["Sm", 0.7388, 0.0169, 0.374], ["O", 0.6501, 0.1451, 0.2374], ["Ta", 0.2018, 0.4047, 0.8992], ["O", 0.8166, 0.0914, 0.5429], ["O", 0.244, 0.3532, 0.0694], ["O", 0.5919, 0.2783, 0.036], ["O", 0.5821, 0.4755, 0.1751], ["O", 0.6623, 0.9066, 0.2219]]}, "structure_after_r2scan": {"lattice_angstrom": [[11.414, -0.436, 0.071], [-0.436, 11.058, -0.207], [0.071, -0.207, 11.445]], "sites_fractional": [["Ta", 0.6741, 0.3362, 0.1908], ["Sm", 0.2754, 0.1541, 0.7485], ["O", 0.0605, 0.0627, 0.0825], ["Sm", 0.5118, 0.9592, 0.839], ["O", 0.641, 0.0609, 0.9822], ["O", 0.7028, 0.8766, 0.798], ["O", 0.7377, 0.3778, 0.582], ["Ta", 0.3162, 0.4186, 0.5938], ["O", 0.2505, 0.5632, 0.9204], ["O", 0.9517, 0.9205, 0.9198], ["O", 0.3203, 0.5307, 0.2863], ["O", 0.2099, 0.3798, 0.7218], ["Ta", 0.4007, 0.9585, 0.5001], ["O", 0.6973, 0.9051, 0.5725], ["O", 0.7744, 0.6018, 0.2796], ["O", 0.2367, 0.3197, 0.4284], ["O", 0.804, 0.4071, 0.8284], ["O", 0.5384, 0.0547, 0.4447], ["O", 0.3068, 0.0773, 0.4373], ["O", 0.4889, 0.8162, 0.4576], ["Sm", 0.9342, 0.2934, 0.556], ["O", 0.4304, 0.7629, 0.8263], ["Ta", 0.0332, 0.8457, 0.789], ["O", 0.9133, 0.7893, 0.193], ["Ta", 0.7824, 0.0148, 0.6879], ["O", 0.8917, 0.8721, 0.6911], ["Ta", 0.1471, 0.151, 0.4172], ["O", 0.4483, 0.0852, 0.1666], ["O", 0.9003, 0.1884, 0.0006], ["O", 0.0792, 0.4088, 0.2524], ["Sm", 0.4036, 0.2342, 0.0384], ["Ta", 0.1826, 0.6982, 0.0273], ["Ta", 0.1646, 0.7033, 0.5136], ["Ta", 0.9362, 0.5043, 0.8073], ["O", 0.3541, 0.3253, 0.8734], ["O", 0.9018, 0.677, 0.8039], ["O", 0.1336, 0.2125, 0.8931], ["Ta", 0.7587, 0.7334, 0.7289], ["O", 0.8946, 0.1137, 0.7877], ["O", 0.1356, 0.839, 0.1166], ["O", 0.6008, 0.5918, 0.4294], ["Ta", 0.0263, 0.939, 0.1963], ["Ta", 0.4994, 0.7073, 0.0836], ["Ta", 0.5869, 0.0221, 0.1291], ["O", 0.8316, 0.3733, 0.169], ["O", 0.7378, 0.8106, 0.3835], ["O", 0.491, 0.584, 0.9637], ["Ta", 0.7512, 0.7517, 0.2186], ["O", 0.1163, 0.9974, 0.7837], ["O", 0.9846, 0.4663, 0.6616], ["O", 0.3788, 0.2642, 0.6043], ["O", 0.6732, 0.6221, 0.8244], ["O", 0.511, 0.8732, 0.0432], ["Ta", 0.6241, 0.7527, 0.5008], ["Ta", 0.5027, 0.6251, 0.8011], ["O", 0.2338, 0.5596, 0.5411], ["O", 0.4153, 0.3331, 0.2502], ["O", 0.3324, 0.7075, 0.0977], ["O", 0.6586, 0.0999, 0.7499], ["O", 0.6768, 0.7133, 0.0772], ["O", 0.399, 0.9911, 0.6573], ["Sm", 0.966, 0.5664, 0.2573], ["O", 0.0421, 0.4354, 0.9005], ["Ta", 0.7422, 0.4871, 0.4712], ["Ta", 0.4823, 0.5097, 0.3108], ["O", 0.1839, 0.2019, 0.245], ["O", 0.421, 0.5126, 0.6989], ["O", 0.0612, 0.6803, 0.3948], ["O", 0.7712, 0.6461, 0.5713], ["O", 0.1261, 0.7548, 0.8836], ["O", 0.437, 0.4419, 0.4644], ["O", 0.8916, 0.029, 0.2405], ["O", 0.3858, 0.0901, 0.8956], ["O", 0.9939, 0.2074, 0.3875], ["O", 0.2698, 0.833, 0.478], ["Ta", 0.2352, 0.3728, 0.2474], ["Sm", 0.4556, 0.2364, 0.4184], ["Sm", 0.7409, 0.226, 0.8969], ["O", 0.1126, 0.1664, 0.5751], ["O", 0.5136, 0.6767, 0.2447], ["O", 0.5834, 0.7146, 0.6605], ["O", 0.0735, 0.5956, 0.0926], ["O", 0.0988, 0.9881, 0.3365], ["O", 0.889, 0.4482, 0.4196], ["O", 0.6391, 0.37, 0.3632], ["Ta", 0.0074, 0.0918, 0.9191], ["Sm", 0.9728, 0.2251, 0.1896], ["O", 0.091, 0.7591, 0.6475], ["Sm", 0.7385, 0.0238, 0.3859], ["O", 0.6745, 0.1607, 0.2323], ["Ta", 0.2125, 0.3993, 0.9021], ["O", 0.8208, 0.1122, 0.5565], ["O", 0.2441, 0.3648, 0.0752], ["O", 0.6099, 0.2878, 0.0425], ["O", 0.5836, 0.4753, 0.1797], ["O", 0.6625, 0.9102, 0.22]]}, "run_times": ["r²SCAN and HSE06 on the channel's crystal in our DFT code (8 atoms): 8 s on 16 vCPUs (Intel Xeon).", "melt, quench and vibrations of the glass with PET-MAD, 6 runs (96 atoms): 1,750 to 2,171 s each on 4 vCPUs (AMD EPYC).", "r²SCAN relaxation of the glass in our DFT code, 6 runs (96 atoms): 201 to 700 s each on 16 vCPUs (AMD EPYC, Intel Xeon).", "levels of the glass in our DFT code, once with HSE06 and twice with dielectric-dependent PBE0, 6 runs (96 atoms): 224 to 387 s each on 16 vCPUs (AMD EPYC).", "melt and quench of the insulator on the channel with PET-MAD, 10 runs (276 atoms): 1,182 to 1,831 s each on 16 vCPUs (AMD EPYC).", "r²SCAN relaxation of the stack in our DFT code, 10 runs (372 atoms): 240 to 470 s each on 16 vCPUs (AMD EPYC, Intel Xeon)."]}